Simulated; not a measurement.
{"series": "exchange with a surface group, as the reaction changes (crystal: Si; face: (111); cover of the other sites: H; at a surface Si atom)", "what_changes": "the reaction", "about": "These values are gathered from the members' own records, and the series may have further members that aren't given here. A pair of members is compared in the methods that have both. The methods disagree on it if two put it in opposite orders, each by more than any stated margin, and it's otherwise too close to tell if one is within that margin. Signs are counted likewise. A percentage is null where the mean size is within the margin. Agreement between methods doesn't show that they're right.", "quantities": [{"quantity": "the barrier from the lowest earlier minimum on the surface to the saddle, in eV", "methods_and_checks": [{"for": ["BH₃(g) + H* → BH₂* + H₂(g)", "Ga(CH₃)₃(g) + H* → Ga(CH₃)₂* + CH₄(g)", "GaCl₃(g) + H* → GaCl₂* + HCl(g)", "GeCl₄(g) + H* → GeCl₃* + HCl(g)", "Ge₂H₆(g) + H* → GeH₃* + GeH₄(g)", "PH₃(g) + H* → PH₂* + H₂(g)", "Si(SiH₃)₄(g) + H* → Si(SiH₃)₃* + SiH₄(g)", "SiH₃CH₃(g) + H* → SiH₂CH₃* + H₂(g)", "SiH₄(g) + H* → SiH₃* + H₂(g)", "Si₂H₆(g) + H* → SiH₃* + SiH₄(g)", "Si₃H₈(g) + H* → SiH₃* + Si₂H₆(g)"], "about": "Plane-wave PAW DFT on slabs in the DFT code, with no zero-point terms. A learned potential proposed the structures, r²SCAN+rVV10 converged them, and any other method is a single point on those. This sort of step hasn't been checked against measurements. Where 17 of our saddles' energies from the gas were set against experiments, mostly for small molecules on silicon and metals, r²SCAN+rVV10 was off by 0.38 eV on average (70% of their mean size), and too low in 16. On the same structures the error was 0.30 eV (55%) in rev-vdW-DF2, 0.28 eV (51%) in RPBE. RPBE has no dispersion term, so can put a state that dispersion binds, as it does a large adsorbed molecule, far too high. The methods' agreement is therefore also counted without it. A value “on a cluster” is a hybrid's on the slab, corrected to the named method on a cluster that is cut from it, and so isn't independent of that hybrid's."}, {"for": ["GeH₄(g) + H* → GeH₃* + H₂(g)"], "about": "Plane-wave PAW DFT on slabs in the DFT code, with no zero-point terms. A learned potential proposed the structures, r²SCAN+rVV10 converged them, and any other method is a single point on those. This sort of step hasn't been checked against measurements. Where 17 of our saddles' energies from the gas were set against experiments, mostly for small molecules on silicon and metals, r²SCAN+rVV10 was off by 0.38 eV on average (70% of their mean size), and too low in 16. On the same structures the error was 0.30 eV (55%) in rev-vdW-DF2, 0.28 eV (51%) in RPBE. RPBE has no dispersion term, so can put a state that dispersion binds, as it does a large adsorbed molecule, far too high. The methods' agreement is therefore also counted without it."}], "members": [{"member": "BH₃(g) + H* → BH₂* + H₂(g)", "note": "The path rises with no saddle."}, {"member": "Ga(CH₃)₃(g) + H* → Ga(CH₃)₂* + CH₄(g)", "r²SCAN+rVV10": 1.11, "CCSD(T) on a cluster": 1.37, "HSE06-D3(BJ)": 1.17, "rev-vdW-DF2": 1.11, "RPBE": 1.39, "ωB97M-V": 1.44}, {"member": "GaCl₃(g) + H* → GaCl₂* + HCl(g)", "r²SCAN+rVV10": 1.3, "CCSD(T) on a cluster": 1.55, "HSE06-D3(BJ)": 1.33, "rev-vdW-DF2": 1.25, "RPBE": 1.48, "ωB97M-V": 1.58}, {"member": "GeCl₄(g) + H* → GeCl₃* + HCl(g)", "r²SCAN+rVV10": 2.22, "CCSD(T) on a cluster": 2.54, "HSE06-D3(BJ)": 2.23, "rev-vdW-DF2": 2.0, "RPBE": 2.6, "ωB97M-V on a cluster": 2.52}, {"member": "GeH₄(g) + H* → GeH₃* + H₂(g)", "note": "Only a part of the step has a saddle."}, {"member": "Ge₂H₆(g) + H* → GeH₃* + GeH₄(g)", "note": "Only a part of the step has a saddle."}, {"member": "PH₃(g) + H* → PH₂* + H₂(g)", "r²SCAN+rVV10": 2.06, "CCSD(T) on a cluster": 2.46, "HSE06-D3(BJ)": 2.08, "rev-vdW-DF2": 1.98, "RPBE": 2.21, "ωB97M-V": 2.47}, {"member": "Si(SiH₃)₄(g) + H* → Si(SiH₃)₃* + SiH₄(g)", "r²SCAN+rVV10": 2.77, "CCSD(T) on a cluster": 2.7, "HSE06-D3(BJ)": 2.52, "rev-vdW-DF2": 2.58, "RPBE": 3.4, "ωB97M-V on a cluster": 2.56}, {"member": "SiH₃CH₃(g) + H* → SiH₂CH₃* + H₂(g)", "r²SCAN+rVV10": 2.38, "CCSD(T) on a cluster": 2.79, "HSE06-D3(BJ)": 2.37, "rev-vdW-DF2": 2.33, "RPBE": 2.57, "ωB97M-V": 2.72}, {"member": "SiH₄(g) + H* → SiH₃* + H₂(g)", "r²SCAN+rVV10": 2.37, "CCSD(T) on a cluster": 2.57, "HSE06-D3(BJ)": 2.41, "rev-vdW-DF2": 2.25, "RPBE": 2.27, "ωB97M-V": 2.52}, {"member": "Si₂H₆(g) + H* → SiH₃* + SiH₄(g)", "note": "Its own record lists a doubt.", "r²SCAN+rVV10": 1.75, "CCSD(T) on a cluster": 1.83, "HSE06-D3(BJ)": 1.73, "rev-vdW-DF2": 1.63, "RPBE": 1.74, "ωB97M-V": 1.73}, {"member": "Si₃H₈(g) + H* → SiH₃* + Si₂H₆(g)", "note": "Its own record lists a doubt.", "r²SCAN+rVV10": 1.82, "CCSD(T) on a cluster": 1.9, "HSE06-D3(BJ)": 1.75, "rev-vdW-DF2": 1.69, "RPBE": 1.86, "ωB97M-V": 1.78}], "agreement": {"margin": 0.03, "all methods but CCSD(T) on a cluster and RPBE and ωB97M-V on a cluster": {"on_each_member's_sign": {"agree": 9, "disagree": 0}, "on_each_pair's_order": {"agree": 33, "disagree": 1, "too_close_to_tell": 2}}, "all methods": {"on_each_member's_sign": {"agree": 9, "disagree": 0}, "on_each_pair's_order": {"agree": 30, "disagree": 3, "too_close_to_tell": 3}}, "HSE06-D3(BJ) against r²SCAN+rVV10": {"on_each_member's_sign": {"agree": 9, "disagree": 0}, "on_each_pair's_order": {"agree": 34, "disagree": 0, "too_close_to_tell": 2}, "mean_difference": -0.0211, "mean_absolute_difference_as_percent_of_the_mean_size": 2.9, "mean_absolute_difference_in_changes_between_members_as_percent_of_their_mean_size": 14.8}, "rev-vdW-DF2 against r²SCAN+rVV10": {"on_each_member's_sign": {"agree": 9, "disagree": 0}, "on_each_pair's_order": {"agree": 34, "disagree": 0, "too_close_to_tell": 2}, "mean_difference": -0.107, "mean_absolute_difference_as_percent_of_the_mean_size": 5.4, "mean_absolute_difference_in_changes_between_members_as_percent_of_their_mean_size": 13.0}, "ωB97M-V against r²SCAN+rVV10": {"on_each_member's_sign": {"agree": 7, "disagree": 0}, "on_each_pair's_order": {"agree": 20, "disagree": 0, "too_close_to_tell": 1}, "mean_difference": 0.207, "mean_absolute_difference_as_percent_of_the_mean_size": 12.3, "mean_absolute_difference_in_changes_between_members_as_percent_of_their_mean_size": 35.9}, "CCSD(T) on a cluster against r²SCAN+rVV10": {"on_each_member's_sign": {"agree": 9, "disagree": 0}, "on_each_pair's_order": {"agree": 33, "disagree": 1, "too_close_to_tell": 2}, "mean_difference": 0.214, "mean_absolute_difference_as_percent_of_the_mean_size": 11.6, "mean_absolute_difference_in_changes_between_members_as_percent_of_their_mean_size": 29.7}, "RPBE against r²SCAN+rVV10": {"on_each_member's_sign": {"agree": 9, "disagree": 0}, "on_each_pair's_order": {"agree": 33, "disagree": 1, "too_close_to_tell": 2}, "mean_difference": 0.193, "mean_absolute_difference_as_percent_of_the_mean_size": 11.0, "mean_absolute_difference_in_changes_between_members_as_percent_of_their_mean_size": 40.0}, "ωB97M-V on a cluster against r²SCAN+rVV10": {"on_each_member's_sign": {"agree": 2, "disagree": 0}, "on_each_pair's_order": {"agree": 1, "disagree": 0}, "mean_difference": 0.045, "mean_absolute_difference_as_percent_of_the_mean_size": 10.2, "mean_absolute_difference_in_changes_between_members_as_percent_of_their_mean_size": 92.7}}}, {"quantity": "the largest rise on the whole way from the reactants to the products, any desorption included, in eV", "methods_and_checks": [{"for": ["BH₃(g) + H* → BH₂* + H₂(g)", "Ga(CH₃)₃(g) + H* → Ga(CH₃)₂* + CH₄(g)", "GaCl₃(g) + H* → GaCl₂* + HCl(g)", "GeCl₄(g) + H* → GeCl₃* + HCl(g)", "Ge₂H₆(g) + H* → GeH₃* + GeH₄(g)", "PH₃(g) + H* → PH₂* + H₂(g)", "Si(SiH₃)₄(g) + H* → Si(SiH₃)₃* + SiH₄(g)", "SiH₃CH₃(g) + H* → SiH₂CH₃* + H₂(g)", "SiH₄(g) + H* → SiH₃* + H₂(g)", "Si₂H₆(g) + H* → SiH₃* + SiH₄(g)", "Si₃H₈(g) + H* → SiH₃* + Si₂H₆(g)"], "about": "Plane-wave PAW DFT on slabs in the DFT code, with no zero-point terms. A learned potential proposed the structures, r²SCAN+rVV10 converged them, and any other method is a single point on those. This sort of step hasn't been checked against measurements. Where 17 of our saddles' energies from the gas were set against experiments, mostly for small molecules on silicon and metals, r²SCAN+rVV10 was off by 0.38 eV on average (70% of their mean size), and too low in 16. On the same structures the error was 0.30 eV (55%) in rev-vdW-DF2, 0.28 eV (51%) in RPBE. RPBE has no dispersion term, so can put a state that dispersion binds, as it does a large adsorbed molecule, far too high. The methods' agreement is therefore also counted without it. A value “on a cluster” is a hybrid's on the slab, corrected to the named method on a cluster that is cut from it, and so isn't independent of that hybrid's."}, {"for": ["GeH₄(g) + H* → GeH₃* + H₂(g)"], "about": "Plane-wave PAW DFT on slabs in the DFT code, with no zero-point terms. A learned potential proposed the structures, r²SCAN+rVV10 converged them, and any other method is a single point on those. This sort of step hasn't been checked against measurements. Where 17 of our saddles' energies from the gas were set against experiments, mostly for small molecules on silicon and metals, r²SCAN+rVV10 was off by 0.38 eV on average (70% of their mean size), and too low in 16. On the same structures the error was 0.30 eV (55%) in rev-vdW-DF2, 0.28 eV (51%) in RPBE. RPBE has no dispersion term, so can put a state that dispersion binds, as it does a large adsorbed molecule, far too high. The methods' agreement is therefore also counted without it."}], "members": [{"member": "BH₃(g) + H* → BH₂* + H₂(g)", "note": "No saddle was found. Its own record lists a doubt. Its path starts with one bond already parted, for which no saddle was located.", "r²SCAN+rVV10": 0.83, "CCSD(T) on a cluster": 0.67, "HSE06-D3(BJ)": 0.9, "rev-vdW-DF2": 0.74, "RPBE": 0.59, "ωB97M-V": 0.78}, {"member": "Ga(CH₃)₃(g) + H* → Ga(CH₃)₂* + CH₄(g)", "r²SCAN+rVV10": 1.11, "CCSD(T) on a cluster": 1.37, "HSE06-D3(BJ)": 1.17, "rev-vdW-DF2": 1.11, "RPBE": 1.58, "ωB97M-V": 1.44}, {"member": "GaCl₃(g) + H* → GaCl₂* + HCl(g)", "r²SCAN+rVV10": 1.3, "CCSD(T) on a cluster": 1.55, "HSE06-D3(BJ)": 1.33, "rev-vdW-DF2": 1.25, "RPBE": 1.59, "ωB97M-V": 1.58}, {"member": "GeCl₄(g) + H* → GeCl₃* + HCl(g)", "r²SCAN+rVV10": 2.22, "CCSD(T) on a cluster": 2.54, "HSE06-D3(BJ)": 2.23, "rev-vdW-DF2": 2.0, "RPBE": 2.76, "ωB97M-V on a cluster": 2.52}, {"member": "GeH₄(g) + H* → GeH₃* + H₂(g)", "note": "Its own record lists a doubt. One of its bonds parts where no saddle was located, so its value may be too low.", "r²SCAN+rVV10": 2.08, "HSE06-D3(BJ)": 2.16, "rev-vdW-DF2": 1.93, "RPBE": 2.07, "ωB97M-V": 2.26}, {"member": "Ge₂H₆(g) + H* → GeH₃* + GeH₄(g)", "note": "Its own record lists a doubt. One of its bonds parts where no saddle was located, so its value may be too low.", "r²SCAN+rVV10": 1.51, "CCSD(T) on a cluster": 1.66, "HSE06-D3(BJ)": 1.55, "rev-vdW-DF2": 1.36, "RPBE": 1.61, "ωB97M-V": 1.62}, {"member": "PH₃(g) + H* → PH₂* + H₂(g)", "r²SCAN+rVV10": 2.06, "CCSD(T) on a cluster": 2.46, "HSE06-D3(BJ)": 2.08, "rev-vdW-DF2": 1.98, "RPBE": 2.32, "ωB97M-V": 2.47}, {"member": "Si(SiH₃)₄(g) + H* → Si(SiH₃)₃* + SiH₄(g)", "r²SCAN+rVV10": 2.77, "CCSD(T) on a cluster": 2.7, "HSE06-D3(BJ)": 2.52, "rev-vdW-DF2": 2.58, "RPBE": 3.68, "ωB97M-V on a cluster": 2.56}, {"member": "SiH₃CH₃(g) + H* → SiH₂CH₃* + H₂(g)", "r²SCAN+rVV10": 2.38, "CCSD(T) on a cluster": 2.79, "HSE06-D3(BJ)": 2.37, "rev-vdW-DF2": 2.33, "RPBE": 2.7, "ωB97M-V": 2.72}, {"member": "SiH₄(g) + H* → SiH₃* + H₂(g)", "r²SCAN+rVV10": 2.37, "CCSD(T) on a cluster": 2.57, "HSE06-D3(BJ)": 2.41, "rev-vdW-DF2": 2.25, "RPBE": 2.36, "ωB97M-V": 2.52}, {"member": "Si₂H₆(g) + H* → SiH₃* + SiH₄(g)", "note": "Its own record lists a doubt.", "r²SCAN+rVV10": 1.75, "CCSD(T) on a cluster": 1.83, "HSE06-D3(BJ)": 1.73, "rev-vdW-DF2": 1.63, "RPBE": 1.93, "ωB97M-V": 1.73}, {"member": "Si₃H₈(g) + H* → SiH₃* + Si₂H₆(g)", "note": "Its own record lists a doubt.", "r²SCAN+rVV10": 1.82, "CCSD(T) on a cluster": 1.9, "HSE06-D3(BJ)": 1.75, "rev-vdW-DF2": 1.69, "RPBE": 2.06, "ωB97M-V": 1.78}], "agreement": {"margin": 0.03, "all methods but CCSD(T) on a cluster and RPBE and ωB97M-V on a cluster": {"on_each_member's_sign": {"agree": 12, "disagree": 0}, "on_each_pair's_order": {"agree": 62, "disagree": 2, "too_close_to_tell": 2}}, "all methods": {"on_each_member's_sign": {"agree": 12, "disagree": 0}, "on_each_pair's_order": {"agree": 55, "disagree": 5, "too_close_to_tell": 6}}, "HSE06-D3(BJ) against r²SCAN+rVV10": {"on_each_member's_sign": {"agree": 12, "disagree": 0}, "on_each_pair's_order": {"agree": 63, "disagree": 0, "too_close_to_tell": 3}, "mean_difference": 0.0, "mean_absolute_difference_as_percent_of_the_mean_size": 3.2, "mean_absolute_difference_in_changes_between_members_as_percent_of_their_mean_size": 12.9}, "rev-vdW-DF2 against r²SCAN+rVV10": {"on_each_member's_sign": {"agree": 12, "disagree": 0}, "on_each_pair's_order": {"agree": 63, "disagree": 0, "too_close_to_tell": 3}, "mean_difference": -0.113, "mean_absolute_difference_as_percent_of_the_mean_size": 6.1, "mean_absolute_difference_in_changes_between_members_as_percent_of_their_mean_size": 10.8}, "ωB97M-V against r²SCAN+rVV10": {"on_each_member's_sign": {"agree": 10, "disagree": 0}, "on_each_pair's_order": {"agree": 43, "disagree": 0, "too_close_to_tell": 2}, "mean_difference": 0.169, "mean_absolute_difference_as_percent_of_the_mean_size": 11.1, "mean_absolute_difference_in_changes_between_members_as_percent_of_their_mean_size": 32.0}, "RPBE against r²SCAN+rVV10": {"on_each_member's_sign": {"agree": 12, "disagree": 0}, "on_each_pair's_order": {"agree": 58, "disagree": 2, "too_close_to_tell": 6}, "mean_difference": 0.254, "mean_absolute_difference_as_percent_of_the_mean_size": 16.1, "mean_absolute_difference_in_changes_between_members_as_percent_of_their_mean_size": 49.8}, "CCSD(T) on a cluster against r²SCAN+rVV10": {"on_each_member's_sign": {"agree": 11, "disagree": 0}, "on_each_pair's_order": {"agree": 52, "disagree": 1, "too_close_to_tell": 2}, "mean_difference": 0.175, "mean_absolute_difference_as_percent_of_the_mean_size": 11.8, "mean_absolute_difference_in_changes_between_members_as_percent_of_their_mean_size": 30.0}, "ωB97M-V on a cluster against r²SCAN+rVV10": {"on_each_member's_sign": {"agree": 2, "disagree": 0}, "on_each_pair's_order": {"agree": 1, "disagree": 0}, "mean_difference": 0.045, "mean_absolute_difference_as_percent_of_the_mean_size": 10.2, "mean_absolute_difference_in_changes_between_members_as_percent_of_their_mean_size": 92.7}}}, {"quantity": "the saddle's energy from the gas, in eV", "methods_and_checks": [{"for": ["BH₃(g) + H* → BH₂* + H₂(g)", "Ga(CH₃)₃(g) + H* → Ga(CH₃)₂* + CH₄(g)", "GaCl₃(g) + H* → GaCl₂* + HCl(g)", "GeCl₄(g) + H* → GeCl₃* + HCl(g)", "Ge₂H₆(g) + H* → GeH₃* + GeH₄(g)", "PH₃(g) + H* → PH₂* + H₂(g)", "Si(SiH₃)₄(g) + H* → Si(SiH₃)₃* + SiH₄(g)", "SiH₃CH₃(g) + H* → SiH₂CH₃* + H₂(g)", "SiH₄(g) + H* → SiH₃* + H₂(g)", "Si₂H₆(g) + H* → SiH₃* + SiH₄(g)", "Si₃H₈(g) + H* → SiH₃* + Si₂H₆(g)"], "about": "Plane-wave PAW DFT on slabs in the DFT code, with no zero-point terms. A learned potential proposed the structures, r²SCAN+rVV10 converged them, and any other method is a single point on those. This sort of step hasn't been checked against measurements. Where 17 of our saddles' energies from the gas were set against experiments, mostly for small molecules on silicon and metals, r²SCAN+rVV10 was off by 0.38 eV on average (70% of their mean size), and too low in 16. On the same structures the error was 0.30 eV (55%) in rev-vdW-DF2, 0.28 eV (51%) in RPBE. RPBE has no dispersion term, so can put a state that dispersion binds, as it does a large adsorbed molecule, far too high. The methods' agreement is therefore also counted without it. A value “on a cluster” is a hybrid's on the slab, corrected to the named method on a cluster that is cut from it, and so isn't independent of that hybrid's."}, {"for": ["GeH₄(g) + H* → GeH₃* + H₂(g)"], "about": "Plane-wave PAW DFT on slabs in the DFT code, with no zero-point terms. A learned potential proposed the structures, r²SCAN+rVV10 converged them, and any other method is a single point on those. This sort of step hasn't been checked against measurements. Where 17 of our saddles' energies from the gas were set against experiments, mostly for small molecules on silicon and metals, r²SCAN+rVV10 was off by 0.38 eV on average (70% of their mean size), and too low in 16. On the same structures the error was 0.30 eV (55%) in rev-vdW-DF2, 0.28 eV (51%) in RPBE. RPBE has no dispersion term, so can put a state that dispersion binds, as it does a large adsorbed molecule, far too high. The methods' agreement is therefore also counted without it."}], "members": [{"member": "BH₃(g) + H* → BH₂* + H₂(g)", "note": "The path rises with no saddle."}, {"member": "Ga(CH₃)₃(g) + H* → Ga(CH₃)₂* + CH₄(g)", "r²SCAN+rVV10": 0.74, "CCSD(T) on a cluster": 0.95, "HSE06-D3(BJ)": 0.67, "rev-vdW-DF2": 0.74, "RPBE": 1.58, "ωB97M-V": 1.04}, {"member": "GaCl₃(g) + H* → GaCl₂* + HCl(g)", "r²SCAN+rVV10": 0.74, "CCSD(T) on a cluster": 1.01, "HSE06-D3(BJ)": 0.6, "rev-vdW-DF2": 0.71, "RPBE": 1.59, "ωB97M-V": 1.04}, {"member": "GeCl₄(g) + H* → GeCl₃* + HCl(g)", "r²SCAN+rVV10": 1.95, "CCSD(T) on a cluster": 2.15, "HSE06-D3(BJ)": 1.8, "rev-vdW-DF2": 1.71, "RPBE": 2.76, "ωB97M-V on a cluster": 2.12}, {"member": "GeH₄(g) + H* → GeH₃* + H₂(g)", "note": "Only a part of the step has a saddle."}, {"member": "Ge₂H₆(g) + H* → GeH₃* + GeH₄(g)", "note": "Only a part of the step has a saddle."}, {"member": "PH₃(g) + H* → PH₂* + H₂(g)", "r²SCAN+rVV10": 1.95, "CCSD(T) on a cluster": 2.3, "HSE06-D3(BJ)": 1.89, "rev-vdW-DF2": 1.85, "RPBE": 2.32, "ωB97M-V": 2.31}, {"member": "Si(SiH₃)₄(g) + H* → Si(SiH₃)₃* + SiH₄(g)", "r²SCAN+rVV10": 2.44, "CCSD(T) on a cluster": 2.2, "HSE06-D3(BJ)": 1.98, "rev-vdW-DF2": 2.21, "RPBE": 3.68, "ωB97M-V on a cluster": 2.06}, {"member": "SiH₃CH₃(g) + H* → SiH₂CH₃* + H₂(g)", "r²SCAN+rVV10": 2.22, "CCSD(T) on a cluster": 2.58, "HSE06-D3(BJ)": 2.12, "rev-vdW-DF2": 2.16, "RPBE": 2.7, "ωB97M-V": 2.5}, {"member": "SiH₄(g) + H* → SiH₃* + H₂(g)", "r²SCAN+rVV10": 2.25, "CCSD(T) on a cluster": 2.4, "HSE06-D3(BJ)": 2.2, "rev-vdW-DF2": 2.11, "RPBE": 2.36, "ωB97M-V": 2.34}, {"member": "Si₂H₆(g) + H* → SiH₃* + SiH₄(g)", "note": "Its own record lists a doubt.", "r²SCAN+rVV10": 1.56, "CCSD(T) on a cluster": 1.57, "HSE06-D3(BJ)": 1.38, "rev-vdW-DF2": 1.4, "RPBE": 1.93, "ωB97M-V": 1.46}, {"member": "Si₃H₈(g) + H* → SiH₃* + Si₂H₆(g)", "note": "Its own record lists a doubt.", "r²SCAN+rVV10": 1.55, "CCSD(T) on a cluster": 1.51, "HSE06-D3(BJ)": 1.28, "rev-vdW-DF2": 1.36, "RPBE": 2.06, "ωB97M-V": 1.38}], "agreement": {"margin": 0.03, "all methods but CCSD(T) on a cluster and RPBE and ωB97M-V on a cluster": {"on_each_member's_sign": {"agree": 9, "disagree": 0}, "on_each_pair's_order": {"agree": 29, "disagree": 3, "too_close_to_tell": 4}}, "all methods": {"on_each_member's_sign": {"agree": 9, "disagree": 0}, "on_each_pair's_order": {"agree": 25, "disagree": 10, "too_close_to_tell": 1}}, "HSE06-D3(BJ) against r²SCAN+rVV10": {"on_each_member's_sign": {"agree": 9, "disagree": 0}, "on_each_pair's_order": {"agree": 30, "disagree": 2, "too_close_to_tell": 4}, "mean_difference": -0.164, "mean_absolute_difference_as_percent_of_the_mean_size": 9.6, "mean_absolute_difference_in_changes_between_members_as_percent_of_their_mean_size": 19.4}, "rev-vdW-DF2 against r²SCAN+rVV10": {"on_each_member's_sign": {"agree": 9, "disagree": 0}, "on_each_pair's_order": {"agree": 32, "disagree": 0, "too_close_to_tell": 4}, "mean_difference": -0.128, "mean_absolute_difference_as_percent_of_the_mean_size": 7.5, "mean_absolute_difference_in_changes_between_members_as_percent_of_their_mean_size": 14.4}, "ωB97M-V against r²SCAN+rVV10": {"on_each_member's_sign": {"agree": 7, "disagree": 0}, "on_each_pair's_order": {"agree": 17, "disagree": 0, "too_close_to_tell": 4}, "mean_difference": 0.151, "mean_absolute_difference_as_percent_of_the_mean_size": 14.5, "mean_absolute_difference_in_changes_between_members_as_percent_of_their_mean_size": 33.0}, "CCSD(T) on a cluster against r²SCAN+rVV10": {"on_each_member's_sign": {"agree": 9, "disagree": 0}, "on_each_pair's_order": {"agree": 29, "disagree": 3, "too_close_to_tell": 4}, "mean_difference": 0.141, "mean_absolute_difference_as_percent_of_the_mean_size": 11.9, "mean_absolute_difference_in_changes_between_members_as_percent_of_their_mean_size": 31.8}, "RPBE against r²SCAN+rVV10": {"on_each_member's_sign": {"agree": 9, "disagree": 0}, "on_each_pair's_order": {"agree": 30, "disagree": 2, "too_close_to_tell": 4}, "mean_difference": 0.62, "mean_absolute_difference_as_percent_of_the_mean_size": 36.2, "mean_absolute_difference_in_changes_between_members_as_percent_of_their_mean_size": 55.4}, "ωB97M-V on a cluster against r²SCAN+rVV10": {"on_each_member's_sign": {"agree": 2, "disagree": 0}, "on_each_pair's_order": {"agree": 0, "disagree": 1}, "mean_difference": -0.105, "mean_absolute_difference_as_percent_of_the_mean_size": 12.5, "mean_absolute_difference_in_changes_between_members_as_percent_of_their_mean_size": 112.2}}}, {"quantity": "the adsorption energy, in eV", "methods_and_checks": [{"for": ["BH₃(g) + H* → BH₂* + H₂(g)", "Ga(CH₃)₃(g) + H* → Ga(CH₃)₂* + CH₄(g)", "GaCl₃(g) + H* → GaCl₂* + HCl(g)", "GeCl₄(g) + H* → GeCl₃* + HCl(g)", "Ge₂H₆(g) + H* → GeH₃* + GeH₄(g)", "PH₃(g) + H* → PH₂* + H₂(g)", "Si(SiH₃)₄(g) + H* → Si(SiH₃)₃* + SiH₄(g)", "SiH₃CH₃(g) + H* → SiH₂CH₃* + H₂(g)", "SiH₄(g) + H* → SiH₃* + H₂(g)", "Si₂H₆(g) + H* → SiH₃* + SiH₄(g)", "Si₃H₈(g) + H* → SiH₃* + Si₂H₆(g)"], "about": "Plane-wave PAW DFT on slabs in the DFT code, with no zero-point terms. A learned potential proposed the structures, r²SCAN+rVV10 converged them, and any other method is a single point on those. This sort of step hasn't been checked against measurements. Where 17 of our saddles' energies from the gas were set against experiments, mostly for small molecules on silicon and metals, r²SCAN+rVV10 was off by 0.38 eV on average (70% of their mean size), and too low in 16. On the same structures the error was 0.30 eV (55%) in rev-vdW-DF2, 0.28 eV (51%) in RPBE. RPBE has no dispersion term, so can put a state that dispersion binds, as it does a large adsorbed molecule, far too high. The methods' agreement is therefore also counted without it. A value “on a cluster” is a hybrid's on the slab, corrected to the named method on a cluster that is cut from it, and so isn't independent of that hybrid's."}, {"for": ["GeH₄(g) + H* → GeH₃* + H₂(g)"], "about": "Plane-wave PAW DFT on slabs in the DFT code, with no zero-point terms. A learned potential proposed the structures, r²SCAN+rVV10 converged them, and any other method is a single point on those. This sort of step hasn't been checked against measurements. Where 17 of our saddles' energies from the gas were set against experiments, mostly for small molecules on silicon and metals, r²SCAN+rVV10 was off by 0.38 eV on average (70% of their mean size), and too low in 16. On the same structures the error was 0.30 eV (55%) in rev-vdW-DF2, 0.28 eV (51%) in RPBE. RPBE has no dispersion term, so can put a state that dispersion binds, as it does a large adsorbed molecule, far too high. The methods' agreement is therefore also counted without it."}], "members": [{"member": "BH₃(g) + H* → BH₂* + H₂(g)", "note": "Its own record lists a doubt. Its path starts with one bond already parted, for which no saddle was located.", "r²SCAN+rVV10": -0.83, "CCSD(T) on a cluster": -0.56, "HSE06-D3(BJ)": -0.88, "rev-vdW-DF2": -0.79, "RPBE": -0.43, "ωB97M-V": -0.65}, {"member": "Ga(CH₃)₃(g) + H* → Ga(CH₃)₂* + CH₄(g)", "r²SCAN+rVV10": -0.37, "CCSD(T) on a cluster": -0.42, "HSE06-D3(BJ)": -0.5, "rev-vdW-DF2": -0.38, "RPBE": 0.19, "ωB97M-V": -0.4}, {"member": "GaCl₃(g) + H* → GaCl₂* + HCl(g)", "r²SCAN+rVV10": -0.56, "CCSD(T) on a cluster": -0.55, "HSE06-D3(BJ)": -0.73, "rev-vdW-DF2": -0.54, "RPBE": 0.11, "ωB97M-V": -0.54}, {"member": "GeCl₄(g) + H* → GeCl₃* + HCl(g)", "r²SCAN+rVV10": -0.27, "CCSD(T) on a cluster": -0.39, "HSE06-D3(BJ)": -0.43, "rev-vdW-DF2": -0.29, "RPBE": 0.16, "ωB97M-V on a cluster": -0.4}, {"member": "GeH₄(g) + H* → GeH₃* + H₂(g)", "note": "Its own record lists a doubt.", "r²SCAN+rVV10": -0.12, "HSE06-D3(BJ)": -0.22, "rev-vdW-DF2": -0.14, "RPBE": 0.09, "ωB97M-V": -0.17}, {"member": "Ge₂H₆(g) + H* → GeH₃* + GeH₄(g)", "note": "Its own record lists a doubt.", "r²SCAN+rVV10": -0.2, "CCSD(T) on a cluster": -0.28, "HSE06-D3(BJ)": -0.36, "rev-vdW-DF2": -0.23, "RPBE": 0.14, "ωB97M-V": -0.28}, {"member": "PH₃(g) + H* → PH₂* + H₂(g)", "r²SCAN+rVV10": -0.11, "CCSD(T) on a cluster": -0.16, "HSE06-D3(BJ)": -0.2, "rev-vdW-DF2": -0.13, "RPBE": 0.11, "ωB97M-V": -0.16}, {"member": "Si(SiH₃)₄(g) + H* → Si(SiH₃)₃* + SiH₄(g)", "r²SCAN+rVV10": -0.33, "CCSD(T) on a cluster": -0.49, "HSE06-D3(BJ)": -0.54, "rev-vdW-DF2": -0.37, "RPBE": 0.28, "ωB97M-V on a cluster": -0.5}, {"member": "SiH₃CH₃(g) + H* → SiH₂CH₃* + H₂(g)", "r²SCAN+rVV10": -0.15, "CCSD(T) on a cluster": -0.22, "HSE06-D3(BJ)": -0.25, "rev-vdW-DF2": -0.18, "RPBE": 0.13, "ωB97M-V": -0.22}, {"member": "SiH₄(g) + H* → SiH₃* + H₂(g)", "r²SCAN+rVV10": -0.12, "CCSD(T) on a cluster": -0.17, "HSE06-D3(BJ)": -0.21, "rev-vdW-DF2": -0.14, "RPBE": 0.09, "ωB97M-V": -0.17}, {"member": "Si₂H₆(g) + H* → SiH₃* + SiH₄(g)", "note": "Its own record lists a doubt.", "r²SCAN+rVV10": -0.19, "CCSD(T) on a cluster": -0.26, "HSE06-D3(BJ)": -0.35, "rev-vdW-DF2": -0.23, "RPBE": 0.19, "ωB97M-V": -0.27}, {"member": "Si₃H₈(g) + H* → SiH₃* + Si₂H₆(g)", "note": "Its own record lists a doubt.", "r²SCAN+rVV10": -0.28, "CCSD(T) on a cluster": -0.39, "HSE06-D3(BJ)": -0.48, "rev-vdW-DF2": -0.34, "RPBE": 0.2, "ωB97M-V": -0.39}], "agreement": {"margin": 0.03, "all methods but CCSD(T) on a cluster and RPBE and ωB97M-V on a cluster": {"on_each_member's_sign": {"agree": 12, "disagree": 0}, "on_each_pair's_order": {"agree": 56, "disagree": 1, "too_close_to_tell": 9}}, "all methods": {"on_each_member's_sign": {"agree": 1, "disagree": 11}, "on_each_pair's_order": {"agree": 15, "disagree": 31, "too_close_to_tell": 20}}, "HSE06-D3(BJ) against r²SCAN+rVV10": {"on_each_member's_sign": {"agree": 12, "disagree": 0}, "on_each_pair's_order": {"agree": 57, "disagree": 1, "too_close_to_tell": 8}, "mean_difference": -0.135, "mean_absolute_difference_as_percent_of_the_mean_size": 45.9, "mean_absolute_difference_in_changes_between_members_as_percent_of_their_mean_size": 25.7}, "rev-vdW-DF2 against r²SCAN+rVV10": {"on_each_member's_sign": {"agree": 12, "disagree": 0}, "on_each_pair's_order": {"agree": 57, "disagree": 0, "too_close_to_tell": 9}, "mean_difference": -0.0192, "mean_absolute_difference_as_percent_of_the_mean_size": 9.9, "mean_absolute_difference_in_changes_between_members_as_percent_of_their_mean_size": 13.0}, "ωB97M-V against r²SCAN+rVV10": {"on_each_member's_sign": {"agree": 10, "disagree": 0}, "on_each_pair's_order": {"agree": 38, "disagree": 0, "too_close_to_tell": 7}, "mean_difference": -0.032, "mean_absolute_difference_as_percent_of_the_mean_size": 24.6, "mean_absolute_difference_in_changes_between_members_as_percent_of_their_mean_size": 32.3}, "RPBE against r²SCAN+rVV10": {"on_each_member's_sign": {"agree": 1, "disagree": 11}, "on_each_pair's_order": {"agree": 17, "disagree": 27, "too_close_to_tell": 22}, "mean_difference": 0.399, "mean_absolute_difference_as_percent_of_the_mean_size": 135.7, "mean_absolute_difference_in_changes_between_members_as_percent_of_their_mean_size": 82.9}, "CCSD(T) on a cluster against r²SCAN+rVV10": {"on_each_member's_sign": {"agree": 11, "disagree": 0}, "on_each_pair's_order": {"agree": 47, "disagree": 1, "too_close_to_tell": 7}, "mean_difference": -0.0436, "mean_absolute_difference_as_percent_of_the_mean_size": 30.5, "mean_absolute_difference_in_changes_between_members_as_percent_of_their_mean_size": 45.9}, "ωB97M-V on a cluster against r²SCAN+rVV10": {"on_each_member's_sign": {"agree": 2, "disagree": 0}, "on_each_pair's_order": {"agree": 1, "disagree": 0}, "mean_difference": -0.15, "mean_absolute_difference_as_percent_of_the_mean_size": 50.0, "mean_absolute_difference_in_changes_between_members_as_percent_of_their_mean_size": 66.7}}}, {"quantity": "the reaction energy, in eV", "methods_and_checks": [{"for": ["BH₃(g) + H* → BH₂* + H₂(g)", "Ga(CH₃)₃(g) + H* → Ga(CH₃)₂* + CH₄(g)", "GaCl₃(g) + H* → GaCl₂* + HCl(g)", "GeCl₄(g) + H* → GeCl₃* + HCl(g)", "Ge₂H₆(g) + H* → GeH₃* + GeH₄(g)", "PH₃(g) + H* → PH₂* + H₂(g)", "Si(SiH₃)₄(g) + H* → Si(SiH₃)₃* + SiH₄(g)", "SiH₃CH₃(g) + H* → SiH₂CH₃* + H₂(g)", "SiH₄(g) + H* → SiH₃* + H₂(g)", "Si₂H₆(g) + H* → SiH₃* + SiH₄(g)", "Si₃H₈(g) + H* → SiH₃* + Si₂H₆(g)"], "about": "Plane-wave PAW DFT on slabs in the DFT code, with no zero-point terms. A learned potential proposed the structures, r²SCAN+rVV10 converged them, and any other method is a single point on those. This sort of step hasn't been checked against measurements. Where 17 of our saddles' energies from the gas were set against experiments, mostly for small molecules on silicon and metals, r²SCAN+rVV10 was off by 0.38 eV on average (70% of their mean size), and too low in 16. On the same structures the error was 0.30 eV (55%) in rev-vdW-DF2, 0.28 eV (51%) in RPBE. RPBE has no dispersion term, so can put a state that dispersion binds, as it does a large adsorbed molecule, far too high. The methods' agreement is therefore also counted without it. A value “on a cluster” is a hybrid's on the slab, corrected to the named method on a cluster that is cut from it, and so isn't independent of that hybrid's."}, {"for": ["GeH₄(g) + H* → GeH₃* + H₂(g)"], "about": "Plane-wave PAW DFT on slabs in the DFT code, with no zero-point terms. A learned potential proposed the structures, r²SCAN+rVV10 converged them, and any other method is a single point on those. This sort of step hasn't been checked against measurements. Where 17 of our saddles' energies from the gas were set against experiments, mostly for small molecules on silicon and metals, r²SCAN+rVV10 was off by 0.38 eV on average (70% of their mean size), and too low in 16. On the same structures the error was 0.30 eV (55%) in rev-vdW-DF2, 0.28 eV (51%) in RPBE. RPBE has no dispersion term, so can put a state that dispersion binds, as it does a large adsorbed molecule, far too high. The methods' agreement is therefore also counted without it."}], "members": [{"member": "BH₃(g) + H* → BH₂* + H₂(g)", "note": "Its own record lists a doubt.", "r²SCAN+rVV10": 0.01, "CCSD(T) on a cluster": 0.1, "HSE06-D3(BJ)": 0.01, "rev-vdW-DF2": -0.04, "RPBE": 0.15, "ωB97M-V": 0.13}, {"member": "Ga(CH₃)₃(g) + H* → Ga(CH₃)₂* + CH₄(g)", "r²SCAN+rVV10": -0.92, "CCSD(T) on a cluster": -0.93, "HSE06-D3(BJ)": -1.08, "rev-vdW-DF2": -0.93, "RPBE": -0.58, "ωB97M-V": -0.88}, {"member": "GaCl₃(g) + H* → GaCl₂* + HCl(g)", "r²SCAN+rVV10": 0.24, "CCSD(T) on a cluster": 0.18, "HSE06-D3(BJ)": 0.0, "rev-vdW-DF2": 0.13, "RPBE": 0.49, "ωB97M-V": 0.2}, {"member": "GeCl₄(g) + H* → GeCl₃* + HCl(g)", "r²SCAN+rVV10": -0.13, "CCSD(T) on a cluster": -0.32, "HSE06-D3(BJ)": -0.42, "rev-vdW-DF2": -0.25, "RPBE": 0.33, "ωB97M-V on a cluster": -0.29}, {"member": "GeH₄(g) + H* → GeH₃* + H₂(g)", "note": "Its own record lists a doubt.", "r²SCAN+rVV10": -0.32, "HSE06-D3(BJ)": -0.44, "rev-vdW-DF2": -0.36, "RPBE": -0.06, "ωB97M-V": -0.29}, {"member": "Ge₂H₆(g) + H* → GeH₃* + GeH₄(g)", "note": "Its own record lists a doubt.", "r²SCAN+rVV10": -0.17, "CCSD(T) on a cluster": -0.21, "HSE06-D3(BJ)": -0.29, "rev-vdW-DF2": -0.18, "RPBE": 0.07, "ωB97M-V": -0.2}, {"member": "PH₃(g) + H* → PH₂* + H₂(g)", "r²SCAN+rVV10": -0.3, "CCSD(T) on a cluster": -0.28, "HSE06-D3(BJ)": -0.39, "rev-vdW-DF2": -0.34, "RPBE": -0.04, "ωB97M-V": -0.25}, {"member": "Si(SiH₃)₄(g) + H* → Si(SiH₃)₃* + SiH₄(g)", "r²SCAN+rVV10": -0.38, "CCSD(T) on a cluster": -0.66, "HSE06-D3(BJ)": -0.67, "rev-vdW-DF2": -0.44, "RPBE": 0.4, "ωB97M-V on a cluster": -0.64}, {"member": "SiH₃CH₃(g) + H* → SiH₂CH₃* + H₂(g)", "r²SCAN+rVV10": -0.2, "CCSD(T) on a cluster": -0.21, "HSE06-D3(BJ)": -0.35, "rev-vdW-DF2": -0.26, "RPBE": 0.14, "ωB97M-V": -0.16}, {"member": "SiH₄(g) + H* → SiH₃* + H₂(g)", "r²SCAN+rVV10": -0.18, "CCSD(T) on a cluster": -0.17, "HSE06-D3(BJ)": -0.3, "rev-vdW-DF2": -0.22, "RPBE": 0.05, "ωB97M-V": -0.12}, {"member": "Si₂H₆(g) + H* → SiH₃* + SiH₄(g)", "note": "Its own record lists a doubt.", "r²SCAN+rVV10": -0.3, "CCSD(T) on a cluster": -0.37, "HSE06-D3(BJ)": -0.41, "rev-vdW-DF2": -0.33, "RPBE": -0.07, "ωB97M-V": -0.36}, {"member": "Si₃H₈(g) + H* → SiH₃* + Si₂H₆(g)", "note": "Its own record lists a doubt.", "r²SCAN+rVV10": -0.24, "CCSD(T) on a cluster": -0.3, "HSE06-D3(BJ)": -0.35, "rev-vdW-DF2": -0.27, "RPBE": -0.03, "ωB97M-V": -0.3}], "agreement": {"margin": 0.03, "all methods but CCSD(T) on a cluster and RPBE and ωB97M-V on a cluster": {"on_each_member's_sign": {"agree": 10, "disagree": 1, "too_close_to_tell": 1}, "on_each_pair's_order": {"agree": 49, "disagree": 7, "too_close_to_tell": 10}}, "all methods": {"on_each_member's_sign": {"agree": 4, "disagree": 6, "too_close_to_tell": 2}, "on_each_pair's_order": {"agree": 38, "disagree": 19, "too_close_to_tell": 9}}, "HSE06-D3(BJ) against r²SCAN+rVV10": {"on_each_member's_sign": {"agree": 10, "disagree": 0, "too_close_to_tell": 2}, "on_each_pair's_order": {"agree": 51, "disagree": 4, "too_close_to_tell": 11}, "mean_difference": -0.15, "mean_absolute_difference_as_percent_of_the_mean_size": 53.1, "mean_absolute_difference_in_changes_between_members_as_percent_of_their_mean_size": 33.5}, "rev-vdW-DF2 against r²SCAN+rVV10": {"on_each_member's_sign": {"agree": 11, "disagree": 0, "too_close_to_tell": 1}, "on_each_pair's_order": {"agree": 55, "disagree": 1, "too_close_to_tell": 10}, "mean_difference": -0.05, "mean_absolute_difference_as_percent_of_the_mean_size": 17.7, "mean_absolute_difference_in_changes_between_members_as_percent_of_their_mean_size": 13.4}, "ωB97M-V against r²SCAN+rVV10": {"on_each_member's_sign": {"agree": 9, "disagree": 0, "too_close_to_tell": 1}, "on_each_pair's_order": {"agree": 37, "disagree": 1, "too_close_to_tell": 7}, "mean_difference": 0.015, "mean_absolute_difference_as_percent_of_the_mean_size": 18.4, "mean_absolute_difference_in_changes_between_members_as_percent_of_their_mean_size": 22.7}, "RPBE against r²SCAN+rVV10": {"on_each_member's_sign": {"agree": 5, "disagree": 5, "too_close_to_tell": 2}, "on_each_pair's_order": {"agree": 47, "disagree": 10, "too_close_to_tell": 9}, "mean_difference": 0.312, "mean_absolute_difference_as_percent_of_the_mean_size": 110.3, "mean_absolute_difference_in_changes_between_members_as_percent_of_their_mean_size": 57.3}, "CCSD(T) on a cluster against r²SCAN+rVV10": {"on_each_member's_sign": {"agree": 10, "disagree": 0, "too_close_to_tell": 1}, "on_each_pair's_order": {"agree": 45, "disagree": 4, "too_close_to_tell": 6}, "mean_difference": -0.0545, "mean_absolute_difference_as_percent_of_the_mean_size": 27.4, "mean_absolute_difference_in_changes_between_members_as_percent_of_their_mean_size": 37.6}, "ωB97M-V on a cluster against r²SCAN+rVV10": {"on_each_member's_sign": {"agree": 2, "disagree": 0}, "on_each_pair's_order": {"agree": 1, "disagree": 0}, "mean_difference": -0.21, "mean_absolute_difference_as_percent_of_the_mean_size": 82.4, "mean_absolute_difference_in_changes_between_members_as_percent_of_their_mean_size": 40.0}}}]}